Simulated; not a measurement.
{"formula": "Ag2CuBr6", "space_group": "P2_1/c", "property": "magnetic ground state among collinear orders", "method": {"name": "r²SCAN+U+rVV10 (U = 3 eV on Cu)", "program": "dft", "known_error": "It can choose the wrong order, or give one to a crystal that really has none, and on three antiferromagnets of divalent Cu in our tests, r²SCAN with a U made the strongest coupling 1.3 to 1.9 times the measured one. Its competing phases and elements may have used any of our builds. Put on one zero, their energies agreed within 0.13 meV per atom in nine of ten, but about one magnetic run in fifty ended in another state."}, "notes": ["The moments are spins alone, and a site's is that within a sphere whose radius is about 0.4 of its atom's shortest bond.", "A label such as Br1 counts that element's sites, in the structure's order."], "caution": "Some of these results are doubtful; see the notes after them.", "values": {"magnetic_order": "antiferromagnetic", "kind_of_order_is_decided_in_this_method": true, "net_moment_μB_per_formula_unit": 0.0, "site_moments_μB": {"Cu": [0.47, -0.47], "Br1": [0.09, -0.09], "Br2": [0.09, -0.09]}, "list_of_orders": [{"order": "the ground state's order (spins opposed in all of the Cu–Cu pairs at 6.43 Å, all at 6.87 Å and half at 6.89 Å)", "energy_meV_per_magnetic_atom": -2.8}, {"order": "spins opposed in none of the Cu–Cu pairs at 6.43 Å, all at 6.87 Å and half at 6.89 Å", "energy_meV_per_magnetic_atom": -2.8}, {"order": "spins opposed in none of the Cu–Cu pairs at 6.43 Å, none at 6.87 Å and all at 6.89 Å", "energy_meV_per_magnetic_atom": -0.8}, {"order": "spins opposed in all of the Cu–Cu pairs at 6.43 Å, none at 6.87 Å and none at 6.89 Å", "energy_meV_per_magnetic_atom": -0.6}, {"order": "parallel spins", "energy_meV_per_magnetic_atom": 0}]}, "structure": {"cell": {"a": 6.433, "b": 6.856, "c": 11.958, "beta": 114.89}, "sites": [["Ag", "4e", 0.3353, 0.1376, 0.834], ["Cu", "2a", 0, 0, 0], ["Br", "4e", 0.099, 0.1939, 0.4344], ["Br", "4e", 0.2249, 0.678, 0.4163], ["Br", "4e", 0.4184, 0.0348, 0.2596]], "relaxed_in": "r²SCAN+U+rVV10 (U = 3 eV on Cu)", "starting_structure": "a calculated one from the Alexandria database"}, "ground_state": {"method": "r²SCAN+U+rVV10", "program": "dft", "energy_above_hull_meV_per_atom": 19}, "notes_on_the_results": {"notes": ["By their coarse meshes of k-points, the list's energies can be several meV off.", "The crystal's strongest bonds, judged by their lengths, formed layers before its relaxation, and now form a three-dimensional network.", "Spins are opposed in all of the Cu–Cu pairs at 6.43 Å and in all at 6.86 Å. The spins form alternating (1 1 −1) layers, 4.7 Å apart. With its spins parallel, the net moment is 1.00 μB per formula unit, which counts the spin outside the spheres too.", "This is the lowest state found from 14 collinear starts. The list's distances and energies, per Cu, are from rougher runs with fewer k-points, on the structure relaxed from parallel spins. With the two compared states relaxed and with the full k-points, this state lies 3.0 meV per Cu below parallel spins. The list leaves out further states, from −0.4 up.", "The electrons with a U may settle in several states, and this is the lowest that a search found in this cell.", "The crystal comes out as a metal with its U, which suits insulators: a U favours moments, and an order of charges or orbitals that would open a gap can be missed."]}}